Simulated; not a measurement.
{"formula": "MnPdAuIn", "space_group": "F-43m", "property": "Bader charges", "method": {"name": "r²SCAN, with Bader's analysis of the density", "program": "our DFT code", "known_error": "In our tests on over 100 crystals, our DFT code's and VASP's mean charges of an element differed by 0.01 e in the median, and by about 0.3 e at most, in perchlorates, where our DFT code's match a calculation with all the electrons."}, "notes": ["A Bader charge is not an oxidation state: in a salt it's usually smaller, and in an alloy it also counts how the atoms share the space.", "Our own script averages the atoms' charges, and gives any maximum of the density on a bond between two like atoms of a non-metal or metalloid to those atoms.", "Electrons between the atoms, as in an electride, count as an atom's unless the density has a maximum there.", "The values leave out spin–orbit coupling.", "The remaining notes are on the crystal's structure and ground state.", "r²SCAN can give a metal moments that are too large, or that the real one lacks, and can choose the wrong order."], "structure": {"cell": {"a": 6.485}, "sites": [["Mn", "4a", 0, 0, 0], ["Pd", "4c", 0.25, 0.25, 0.25], ["Au", "4d", 0.75, 0.75, 0.75], ["In", "4b", 0.5, 0.5, 0.5]], "relaxed_in": "r²SCAN", "starting_structure": "a calculated one from the Alexandria database"}, "values": {"mean_charges_e": {"Mn": 0.92, "Pd": -0.65, "Au": -0.95, "In": 0.67}, "mean_basin_volumes_Å3": {"Mn": 11.9, "Pd": 18.9, "Au": 21.6, "In": 15.8}}, "ground_state": {"method": "r²SCAN", "program": "our DFT code", "energy_above_hull_meV_per_atom": 49, "magnetic_order": "ferromagnetic"}, "run_times": {"this_property": ["Our DFT code, r²SCAN single point with Bader charges (4 atoms, 16×16×16 k-mesh, spin-polarised): 45 s on 4 vCPUs (AMD EPYC)."]}}